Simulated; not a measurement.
{"film": "amorphous InGaZnO₄ (cooled at 270 K/ps)", "defect": "an oxygen vacancy", "method": "Plane-wave PAW DFT in VASP 6.6.1, with the potentials In_d, Ga_d_GW, Zn, O and H, at 450 eV, in a periodic amorphous cell of about 72 metal atoms, made self-consistent at the one k-point (¼, ¼, ¼). Each run begins with a rough one in PBEsol, which in a charged cell gives a BRMIX warning, as it starts from neutral atoms. Every run is a single point at a structure that r²SCAN relaxed in our DFT code, in a cell that a learned potential had quenched. A defect's structure is a minimum from a search about one site. It needn't be the lowest there, nor its charge the stable one. The cell has one defect for about 100 O, and a uniform background cancels any charge. Its O are matched to the perfect film's by the least movement, which also names any vacant site, and a distance from the defect is from the nearest of that site and its H. The O K edge is the absorption of X-rays by one O's 1s electron, in the dipole approximation, as the mean of three polarisations. The cell is made self-consistent, without spin, with a whole 1s electron or half of one taken from that O and from the cell, in the meta-GGA r²SCAN or LAK. With that density held, the empty levels are found at four special k-points. A line's energy is its level, plus the cost in total energy of the whole hole in the same functional, plus one constant for each method, which puts crystalline ZnO's highest peak at 537.6 eV, the median of seven published spectra, which span 1.1 eV. Lines are Gaussians, 1 eV wide at half height, and there are no vibrations or excitations of a second electron. Everything is for 528 to 548 eV. The edge is where the cross-section first reaches 0.25 Mb, the mean energy is weighted by it, and a peak is a maximum that stands out by 3% of the highest. An initial-state shift is the depth of r²SCAN's 1s level with no hole, less the mean in the perfect cell. For that, the levels of the half of the atoms that lie furthest from the defect are aligned with the perfect cell's. The O is the hydroxyl's, or at a vacancy the one within 4 Å whose level the vacancy changes most, up or down. It's compared with the O at the same site of the perfect film. A film's spectrum would be the mean over all its O. The initial-state shifts aren't corrected for the charged defect's periodic images or background. In, Ga and Zn count as bonded to O within 2.65, 2.35 and 2.5 Å, and to H within 2.45, 2.2 and 2.25, and H to O within 1.3.", "film's_making": "The film is modelled by 8 cubic, periodic and stoichiometric cells of 168 atoms, with no surface and no hydrogen of their own. A learned potential cooled each from a melt, at 270 K/ps from 1,900 to 700 K, at no pressure. r²SCAN relaxed the cells to zero pressure, though a cube keeps a shear stress of about 1 GPa, and aged them: it put a vacancy (neutral, and +2) or a proton at each O, or a hydride beside each metal atom, relaxed, undid that and relaxed again, and kept any form that was over 0.04 eV lower with no O–O or metal–metal bond. A wider search can still find lower ones. A sputtered or ALD film isn't made so, and its structure may differ.", "known_errors": "At three sites in r²SCAN with a whole hole, a 3×3×3 mesh in place of the four k-points changed the cross-section by 1% on average, and moved the edge and peaks by at most 0.1 eV, though a faint peak can come or go. No larger cell was tried, and no second code has repeated a spectrum.", "lab_check": "Six measured peaks of crystalline β-Ga₂O₃, In₂O₃ and Mg(OH)₂ were compared with our nearest ones. On the scale that we had fixed beforehand, from the highest peaks of ZnO and MgO, r²SCAN's with a whole hole were 1.0 eV off on average, or 30% of the peaks' spacing, which misses our bar of 15%. That matched different peaks of MgO, so after seeing the spectra we set the scale here on ZnO alone. On it the miss is 0.5 eV (15%) with a whole hole in either functional, which is no fresh test. Half a hole does as well on the oxides, but gives no separate first peak in the hydroxide. The heights weren't checked, and we found no measured spectrum of a film like these or of a defect.", "series": "O K edges: oxygen vacancies in amorphous InGaZnO₄ (cooled at 270 K/ps)", "cell": {"name": "cell 5, site 122", "atoms_with_no_defect": "In24 Ga24 Zn24 O96", "side_Å": 12.91, "film's_density_g/cm³": 5.75}, "charge": "+2", "metals_about_the_vacant_site_in_the_perfect_film": "InGa2Zn", "atoms_within_4_Å_of_the_defect_or_described_below,_by_their_numbers_in_this_cell,_xyz_in_Å": "the vacant site: 0.00 0.00 0.00; O 88: -0.31 0.73 -1.76; Ga 31: 1.90 -0.43 0.90; In 0: -1.60 -0.94 -1.17; Ga 27: -0.30 2.16 -0.67; O 148: 0.55 -0.28 2.21; Zn 61: -1.26 0.48 2.01; O 133: -0.67 2.19 1.13; O 131: -2.07 -1.11 1.03; O 130: -0.28 -2.54 -1.23; O 107: 2.80 -0.15 -0.81; O 150: 2.61 1.22 1.28; O 153: 2.20 -2.26 1.08; O 138: 1.20 3.17 -0.61; O 106: -3.32 0.22 -1.07; Ga 30: 0.54 1.18 -3.41; In 20: 1.41 -3.38 -0.56; O 72: 1.48 -0.65 -3.41; In 18: 1.54 3.16 1.45; O 82: -1.73 3.28 -1.20; Ga 37: 2.94 -1.11 -2.39", "about_this_form": ["The perfect film here is a lower form of the cell, to which the search for this defect led."], "O": "atom 88", "is": "the most changed O within 4 Å", "neighbours_(and_how_many_O_each_metal_has)": "Ga at 1.80 Å (4 O), Ga at 1.91 Å (5 O), In at 2.18 Å (5 O)", "from_the_defect_Å": 1.93, "in_the_perfect_film": "Ga at 1.83 Å (5 O), Ga at 1.89 Å (5 O), In at 2.13 Å (5 O)", "moved_from_there_Å": 0.69, "initial-state_shift_in_r²SCAN_eV": 0.86, "of_which_the_change_from_the_perfect_film_eV": 0.96, "absorption_in_the_perfect_film": {"cross-section_in_Mb_at_every_0.5_eV_from_528_eV": {"r²SCAN, whole hole": "0.00 0.00 0.00 0.00 0.00 0.00 0.01 0.05 0.14 0.31 0.57 0.85 0.99 1.06 1.02 0.88 0.71 0.54 0.45 0.44 0.50 0.62 0.73 0.74 0.72 0.70 0.65 0.62 0.56 0.54 0.53 0.50 0.48 0.46 0.47 0.47 0.44 0.44 0.42 0.39 0.36", "r²SCAN, half a hole": "0.00 0.00 0.00 0.00 0.00 0.01 0.04 0.09 0.17 0.29 0.49 0.68 0.84 1.04 1.16 1.04 0.84 0.69 0.57 0.53 0.57 0.68 0.78 0.81 0.82 0.81 0.81 0.74 0.68 0.69 0.68 0.65 0.60 0.57 0.56 0.54 0.54 0.53 0.49 0.45 0.43", "LAK, whole hole": "0.00 0.00 0.00 0.00 0.00 0.00 0.02 0.06 0.16 0.33 0.58 0.83 0.95 1.02 0.97 0.83 0.67 0.51 0.43 0.42 0.48 0.58 0.70 0.73 0.71 0.68 0.62 0.59 0.55 0.52 0.51 0.49 0.48 0.47 0.47 0.46 0.43 0.42 0.41 0.38 0.35"}, "peaks_in_eV_(and_Mb)": {"r²SCAN, whole hole": "534.6 (1.06), 539.2 (0.75)", "r²SCAN, half a hole": "535.0 (1.16), 539.8 (0.82)", "LAK, whole hole": "534.5 (1.02), 539.3 (0.73)"}, "edge_eV": {"r²SCAN, whole hole": 532.34, "r²SCAN, half a hole": 532.38, "LAK, whole hole": 532.3}, "mean_energy_eV": {"r²SCAN, whole hole": 539.21, "r²SCAN, half a hole": 539.53, "LAK, whole hole": 539.22}}, "absorption_with_the_defect": {"cross-section_in_Mb_at_every_0.5_eV_from_528_eV": {"r²SCAN, whole hole": "0.00 0.00 0.00 0.00 0.00 0.00 0.01 0.05 0.13 0.27 0.51 0.81 1.09 1.15 1.08 1.09 1.05 0.93 0.80 0.70 0.68 0.65 0.62 0.61 0.55 0.50 0.47 0.40 0.34 0.32 0.33 0.31 0.30 0.30 0.29 0.27 0.30 0.31 0.31 0.31 0.33", "r²SCAN, half a hole": "0.00 0.00 0.00 0.00 0.00 0.00 0.02 0.07 0.16 0.28 0.43 0.63 0.80 0.87 0.99 1.23 1.31 1.23 1.14 1.01 0.91 0.84 0.83 0.78 0.71 0.67 0.62 0.53 0.46 0.44 0.42 0.38 0.37 0.35 0.32 0.32 0.34 0.34 0.34 0.35 0.37", "LAK, whole hole": "0.00 0.00 0.00 0.00 0.00 0.00 0.02 0.07 0.14 0.28 0.53 0.80 1.06 1.12 1.06 1.07 1.03 0.91 0.78 0.67 0.65 0.64 0.61 0.60 0.54 0.49 0.44 0.38 0.32 0.31 0.31 0.29 0.28 0.28 0.28 0.27 0.29 0.30 0.31 0.31 0.33"}, "peaks_in_eV_(and_Mb)": {"r²SCAN, whole hole": "534.3 (1.16)", "r²SCAN, half a hole": "535.9 (1.31)", "LAK, whole hole": "534.3 (1.13)"}, "edge_eV": {"r²SCAN, whole hole": 532.45, "r²SCAN, half a hole": 532.4, "LAK, whole hole": 532.42}, "mean_energy_eV": {"r²SCAN, whole hole": 538.31, "r²SCAN, half a hole": 538.67, "LAK, whole hole": 538.27}}, "change_from_the_perfect_film_eV": {"edge": {"r²SCAN, whole hole": 0.1, "r²SCAN, half a hole": 0.02, "LAK, whole hole": 0.12}, "mean energy": {"r²SCAN, whole hole": -0.9, "r²SCAN, half a hole": -0.86, "LAK, whole hole": -0.94}}, "run_times": ["r²SCAN ground state, with core levels and field gradients, in VASP, 2 runs (167 to 168 atoms): 777 to 845 s each on 16 vCPUs (AMD EPYC).", "r²SCAN single point with a core hole, and its absorption at that density, in VASP, 2 runs (167 to 168 atoms): 2,004 to 2,582 s each on 16 vCPUs (AMD EPYC, Intel Xeon).", "r²SCAN single point with half a core hole, and its absorption at that density, in VASP, 2 runs (167 to 168 atoms): 2,267 to 2,832 s each on 16 vCPUs (AMD EPYC, Intel Xeon).", "LAK single point with a core hole, and its absorption at that density, in VASP, 2 runs (167 to 168 atoms): 2,909 to 3,157 s each on 16 vCPUs (AMD EPYC).", "LAK ground state, with core levels and field gradients, in VASP, 2 runs (167 to 168 atoms): 869 to 1,063 s each on 16 vCPUs (AMD EPYC)."]}